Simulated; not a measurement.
{"formula": "LaTl2Sn", "space_group": "P4/mmm", "property": "Bader charges", "method": {"name": "r²SCAN, with Bader's analysis of the density", "program": "our DFT code", "known_error": "In our tests on over 100 crystals, our DFT code's and VASP's mean charges of an element differed by 0.01 e in the median, and by about 0.3 e at most, in perchlorates, where our DFT code's match a calculation with all the electrons."}, "notes": ["A Bader charge is not an oxidation state: in a salt it's usually smaller, and in an alloy it also counts how the atoms share the space.", "Our own script averages the atoms' charges, and gives any maximum of the density on a bond between two like atoms of a non-metal or metalloid to those atoms.", "Electrons between the atoms, as in an electride, count as an atom's unless the density has a maximum there.", "The values leave out spin–orbit coupling."], "structure": {"cell": {"a": 4.789, "c": 4.976}, "sites": [["La", "1a", 0, 0, 0], ["Tl", "2e", 0, 0.5, 0.5], ["Sn", "1c", 0.5, 0.5, 0]], "relaxed_in": "r²SCAN", "starting_structure": "a calculated one from the Alexandria database"}, "values": {"mean_charges_e": {"La": 1.36, "Tl": -0.37, "Sn": -0.62}, "mean_basin_volumes_Å3": {"La": 23.9, "Tl": 29.3, "Sn": 31.6}}, "ground_state": {"method": "r²SCAN", "program": "our DFT code", "energy_above_hull_meV_per_atom": 2, "magnetic_order": "none"}, "run_times": {"this_property": ["Our DFT code, r²SCAN single point with Bader charges (4 atoms, 1,764 k-points): 33 s on 4 vCPUs (Intel Xeon)."]}}